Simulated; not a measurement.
{"formula": "Na2CaPbCl8", "space_group": "P2/m", "property": "spin–orbit splittings at the band edges", "method": {"name": "r²SCAN with spin–orbit coupling", "program": "dft", "known_error": "In our tests on 11 semiconductors with no atom heavier than tellurium, r²SCAN's split-off energies were typically 5% under the measured ones (in Carrier and Wei, arXiv:cond-mat/0403409), while its gaps are usually too narrow, and its spin splittings have had only one test against measurement (Sakano et al., arXiv:1205.3005)."}, "notes": ["The bands, and so the gap, were made self-consistent with spin–orbit coupling, with no atom moved.", "The crystal has an inversion, which with time reversal keeps every level twofold, so no band's spins are split.", "Coordinates of k are in the reciprocal axes of the conventional cell."], "caution": "The crystal's structure or ground state is in some doubt; see the notes after the results.", "structure": {"cell": {"a": 6.132, "b": 8.146, "c": 6.411, "beta": 92.48}, "sites": [["Na", "2i", 0, 0.2418, 0], ["Ca", "1g", 0.5, 0, 0.5], ["Pb", "1h", 0.5, 0.5, 0.5], ["Cl", "2m", 0.2364, 0, 0.1695], ["Cl", "2n", 0.2579, 0.5, 0.1699], ["Cl", "4o", 0.2665, 0.2714, 0.6509]], "relaxed_in": "r²SCAN+rVV10", "starting_structure": "a calculated one from the Alexandria database"}, "values": {"r²SCAN_gap_without_the_coupling_eV": 1.03, "r²SCAN_gap_with_the_coupling_eV": 1.06, "valence_top_at": "zone-boundary point k = (0.5, 0.5, 0)", "conduction_bottom_at": "Γ", "valence_spin_splitting_meV": 0, "valence_spin_splitting_coefficient_α_eV_Å": 0, "conduction_spin_splitting_meV": 0, "conduction_spin_splitting_coefficient_α_eV_Å": 0}, "ground_state": {"method": "r²SCAN+rVV10", "program": "dft", "energy_above_hull_meV_per_atom": 67, "magnetic_order": "none"}, "notes_on_the_results": {"notes": ["Without the coupling, neither edge is a threefold level that lies clear of the other bands, so no split-off energy is given.", "The remaining notes are on the crystal's structure and ground state.", "At its size, the gap in r²SCAN+rVV10 is typically 20 to 40% too narrow, by our tests, and can be under half the real one."]}, "run_times": {"this_property": ["r²SCAN single point, 2 runs (12 atoms): 12 s (36 k-points) and 34 s (120 k-points) on 4 vCPUs (Intel Xeon).", "r²SCAN single point with band energies (12 atoms, 36 k-points, bands at 92 k-points): 9 s on 16 vCPUs (Intel Xeon).", "r²SCAN single point with band energies, 2 runs (12 atoms, 36 k-points): 16 s (bands at 44 k-points) and 20 s (bands at 11 k-points) on 4 vCPUs (Intel Xeon).", "r²SCAN+SOC single point with band energies (12 atoms, 36 k-points, with a search for the band edges over many further k-points): 17 s on 16 vCPUs (Intel Xeon).", "Together these used 12 vCPU-minutes."]}}